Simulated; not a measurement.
{"formula": "RbCeCu2F8", "space_group": "I422", "property": "Bader charges", "method": {"name": "r²SCAN+U (U = 1 eV on Ce), with Bader's analysis of the density", "program": "our DFT code", "known_error": "In our tests on over 100 crystals, our DFT code's and VASP's mean charges of an element differed by 0.01 e in the median, and by about 0.3 e at most, in perchlorates, where our DFT code's match a calculation with all the electrons."}, "notes": ["A Bader charge is not an oxidation state: in a salt it's usually smaller, and in an alloy it also counts how the atoms share the space.", "Our own script averages the atoms' charges, and gives any maximum of the density on a bond between two like atoms of a non-metal or metalloid to those atoms.", "The remaining notes are on the crystal's structure and ground state.", "r²SCAN+U can choose the wrong magnetic order, or give one to a crystal that really has none."], "caution": "The crystal's structure or ground state is in some doubt; see the notes after the results.", "structure": {"cell": {"a": 5.904, "c": 10.493}, "sites": [["Rb", "2a", 0, 0, 0], ["Ce", "2b", 0, 0, 0.5], ["Cu", "4d", 0, 0.5, 0.25], ["F", "16k", 0.133, 0.3084, 0.6256]], "relaxed_in": "r²SCAN+U (U = 1 eV on Ce)", "starting_structure": "a calculated one, made by putting other elements into a structure from the Materials Project or the Crystallography Open Database and relaxing it with the learned potential PET-OMat"}, "values": {"mean_charges_e": {"Rb": 0.91, "Ce": 2.46, "Cu": 1.34, "F": -0.76}, "mean_basin_volumes_Å3": {"Rb": 23.5, "Ce": 16.4, "Cu": 11.8, "F": 14.7}}, "ground_state": {"method": "r²SCAN+U", "program": "our DFT code", "energy_above_hull_meV_per_atom": 37, "magnetic_order": "ferrimagnetic", "kind_of_order_is_decided_in_this_method": false}, "notes_on_the_results": {"notes": ["The remaining notes are on the crystal's structure and ground state.", "The magnetic order is undecided, since the lowest states are too close to rank with confidence.", "The gap depends on the order: in r²SCAN+U and on the same k-points, another state, with opposed spins and no net moment, has a gap of 0.24 eV.", "An order of the f orbitals shifts atoms by up to 0.01 Å, which is averaged out in the structure that is given.", "The crystal has moments on Cu, which has no U, and in our tests on such compounds so narrow a gap in r²SCAN+U was typically a seventh of HSE06's."]}, "run_times": {"this_property": ["Our DFT code, r²SCAN+U single point with Bader charges (12 atoms, 480 k-points, spin-polarised): 2.4 min on 16 vCPUs (Intel Xeon)."]}}